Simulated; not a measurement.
{"formula": "Ti3O", "space_group": "P-31c", "property": "lattice thermal conductivity", "of": {"temperature_K": 600}, "method": {"name": "the phonons' Boltzmann equation with three-phonon, four-phonon and isotope scattering but none by electrons, and wave-like tunnelling between branches, on forces from r²SCAN", "program": "The DFT code, phono3py 4.13 and FourPhonon 1.3, with our own scripts for the force constants", "known_error": "In our test on six metals, against the lattice's part in published calculations that have the electrons' scattering, three came within 15% and three were about 2 to 4 times too high, and four carbides and nitrides that we checked for their high values were 4 to 9 times too high."}, "notes": ["The conductivity is a mean over directions, for the perfect lattice as it is at 0 K, whether or not that survives to this temperature.", "The force constants were fitted to the forces in 84 randomly displaced supercells, without the long-range forces of Born charges, which need a gap.", "In r²SCAN the crystal has no gap, or one of under 0.1 eV. Heat that electrons carry, which is most of a good metal's, is left out, and so is their scattering of phonons. In our test, InAs, InSb and black phosphorus, whose calculated gaps are under 0.1 eV, came within 13% of their measured conductivities. Cu, TiC and θ-TaN came within 15% of the lattice's part in published calculations that have that scattering, but W was 4 times as high. Al was about 2 to 3.5 times as high as published even without it.", "The strongest bonds set the cubic forces' share, which says little of a loosely held atom.", "The carriers' medians are weighted by the heat that each mode carries, and that of the free path needn't be the product of the other two. These medians follow whichever modes still carry the heat, so more scattering can raise them.", "Branches are counted from the lowest at each wavevector.", "The phonons' mesh has 405 wavevectors, and a listed mode's share of the heat is that of all its equivalent wavevectors together. The modes nearest Γ also stand for the longer waves that the mesh misses, so their shares, and those of the lowest frequencies, depend on the mesh.", "Tunnelling between branches is in the conductivity, and is left out of the shares of the heat and of the medians. Tunnelling isn't calculated again for any figure in grains, with one isotope or without four-phonon scattering.", "The grains' walls are taken to scatter every phonon.", "This cell is nearly made up of copies of a smaller one, whose branches it folds together, so tunnelling's share isn't settled. In our test, on structures that a learned potential relaxed and with its forces, practically pure MgO, Si and AlN in cells of 16 to 64 atoms got 11 to 25% less conductivity than in their own cells, and up to 22% of it counted as tunnelling, against under 1%.", "The heat capacity and the diffusivity too are the vibrations' alone.", "The supercells' electrons are smeared by 0.2 eV, which weakens any anomaly that comes from the Fermi surface.", "Wavevectors q are in the reciprocal axes of the conventional cell.", "The remaining notes are on the crystal's structure and ground state.", "A real form can lie above another if it is made at high pressure or temperature. DFT can also misrank two forms, as r²SCAN puts rutile above anatase, and hcp Co above bcc."], "caution": "The crystal's structure or ground state is in some doubt; see the notes after the results.", "structure": {"cell": {"a": 5.133, "c": 9.468}, "sites": [["Ti", "12i", -0.0067, 0.3272, 0.6174], ["O", "2a", 0, 0, 0.25], ["O", "2c", "1/3", "2/3", 0.25]], "relaxed_in": "r²SCAN", "starting_structure": "a measured one from the Crystallography Open Database"}, "values": {"conductivity_W_per_m_K": 8.5, "conductivity_by_axis_W_per_m_K": {"a": 7.5, "b": 7.5, "c": 10}, "isotopically_pure_conductivity_W_per_m_K": 8.7, "conductivity_in_100_nm_grains_W_per_m_K": 6.6, "lattice_thermal_diffusivity_mm2_per_s": 2.9, "isochoric_heat_capacity_MJ_per_m3_K": 2.93, "heat_carriers": {"median_free_path_nm": 20, "median_speed_km_per_s": 4.0, "median_lifetime_ps": 5.0, "percent_of_heat_capacity_that_carries_half_the_heat": 1.9}, "frequency_below_which_heat_is_carried_cm-1": {"50%": 117, "90%": 222}, "percent_of_heat_by_frequency_cm-1": {"0 to 50": 11, "50 to 100": 29, "100 to 150": 30, "150 to 200": 15, "200 to 250": 9, "250 to 300": 4, "over 300": 2}, "percent_of_heat_by_branch": {"1": 14, "2": 20, "3": 22, "4": 8, "5": 11, "6": 2, "7 to 48": 24}, "modes_that_carry_the_most_heat": [{"branch": 3, "at": "q = (1/9, 0, 1/5)", "equivalent_wavevectors": 12, "frequency_cm-1": 82, "speed_km_per_s": 7.4, "lifetime_ps": 8.5, "percent_of_heat": 5.1}, {"branch": 5, "at": "q = (1/9, 0, 2/5)", "equivalent_wavevectors": 12, "frequency_cm-1": 126, "speed_km_per_s": 7.2, "lifetime_ps": 8.4, "percent_of_heat": 3.8}, {"branch": 3, "at": "q = (0, 0, 1/5)", "equivalent_wavevectors": 2, "frequency_cm-1": 57, "speed_km_per_s": 8.1, "lifetime_ps": 29, "percent_of_heat": 3.7}, {"branch": 3, "at": "q = (1/9, 0, 0)", "equivalent_wavevectors": 6, "frequency_cm-1": 58, "speed_km_per_s": 6.7, "lifetime_ps": 10, "percent_of_heat": 3.0}, {"branch": 2, "at": "q = (1/9, 0, 1/5)", "equivalent_wavevectors": 12, "frequency_cm-1": 49, "speed_km_per_s": 4.5, "lifetime_ps": 13, "percent_of_heat": 2.8}, {"branch": 2, "at": "q = (1/9, 0, 0)", "equivalent_wavevectors": 6, "frequency_cm-1": 40, "speed_km_per_s": 4.7, "lifetime_ps": 18, "percent_of_heat": 2.8}, {"branch": 1, "at": "q = (1/9, 0, 1/5)", "equivalent_wavevectors": 12, "frequency_cm-1": 41, "speed_km_per_s": 4.5, "lifetime_ps": 10.0, "percent_of_heat": 2.3}, {"branch": 10, "at": "q = (1/9, 0, 2/5)", "equivalent_wavevectors": 12, "frequency_cm-1": 173, "speed_km_per_s": 5.7, "lifetime_ps": 6.0, "percent_of_heat": 1.6}], "heat_capacity_weighted_anharmonic_linewidth_percent_of_frequency": 1.5, "cubic_forces_at_classical_thermal_displacements_percent_of_harmonic": 20, "four_phonon_percent_of_heat_carrying_phonons_scattering": 5, "tunnelling_percent_of_conductivity": null}, "ground_state": {"method": "r²SCAN", "program": "dft", "energy_above_hull_meV_per_atom": 6, "magnetic_order": "none"}, "notes_on_the_results": {"notes": ["The conductivity would be 5% higher without four-phonon scattering, and 1% lower in the relaxation-time approximation.", "Our own correction for the longest sound waves, which phono3py's mesh samples poorly, gives 9% of the conductivity.", "A separate calculation of its harmonic spectrum, by frozen waves, found no imaginary mode at its own wavevectors.", "The remaining notes are on the crystal's structure and ground state.", "The crystal lies 6 meV per atom above another structure of this formula, one from our own calculations in space group Cmmm."]}, "run_times": {"this_property": ["Drawing of randomly displaced supercells: 2 s on 4 vCPUs (Intel Xeon).", "r²SCAN single point, 88 runs: from 26 s (48 atoms, 3×3×3 k-mesh) to 6.6 min (80 atoms, 30 k-points) on 16 vCPUs, summing to 2.7 h.", "phono3py and FourPhonon, phonon Boltzmann transport with three-phonon scattering and randomly sampled four-phonon processes, after a fit of force constants to given forces (16 atoms, 405 three-phonon q-points): 2.8 min on 16 vCPUs (Intel Xeon).", "Together these used 44 vCPU-hours."]}}